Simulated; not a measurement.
{"formula": "Ba2FePdO6", "space_group": "Fm-3m", "property": "magnetic ground state among collinear orders", "method": {"name": "r²SCAN+U (U = 2.5 eV on Fe)", "program": "dft", "known_error": "On oxides and halides with a U in our tests, it told rightly whether a magnet has a net moment or is an antiferromagnet in 158 of 184, missed measured ordered moments by 0.3 μB on average, and gave an order to 10 of 11 that really have none. Its competing phases and elements may have used any of our builds. Put on one zero, their energies agreed within 0.13 meV per atom in nine of ten, but about one magnetic run in fifty ended in another state."}, "notes": ["The moments are spins alone, and a site's is that within a sphere whose radius is about 0.4 of its atom's shortest bond."], "caution": "Some of these results are doubtful; see the notes after them.", "structure": {"cell": {"a": 8.029}, "sites": [["Ba", "8c", 0.25, 0.25, 0.25], ["Fe", "4a", 0, 0, 0], ["Pd", "4b", 0.5, 0.5, 0.5], ["O", "24e", 0.2493, 0, 0]], "relaxed_in": "r²SCAN+U (U = 2.5 eV on Fe)", "starting_structure": "a calculated one from the Alexandria database"}, "values": {"magnetic_order": "ferrimagnetic", "kind_of_order_is_decided_in_this_method": null, "net_moment_μB_per_formula_unit": 1.0, "magnetisation_T": 0.09, "site_moments_μB": {"Fe": [3.81, -3.81], "Pd": 0.25, "O": [0.16, 0.06]}, "spin_polarisation_at_fermi_level_percent": -94, "whole_band_gap_of_the_insulating_spin_eV": 1.01, "list_of_orders_from_another_structure_or_filling": [{"order": "spins opposed in half of the Fe–Fe pairs at 5.68 Å (0.1 μB on Pd)", "energy_meV_per_magnetic_atom": -10.0}, {"order": "spins opposed in 1/6 of the Fe–Pd pairs at 4.02 Å and 1/3 of the Fe–Fe pairs at 5.68 Å", "energy_meV_per_magnetic_atom": -3.7}, {"order": "parallel spins (0.4 μB on Pd)", "energy_meV_per_magnetic_atom": 0}]}, "ground_state": {"method": "r²SCAN+U", "program": "dft", "energy_above_hull_meV_per_atom": 75}, "notes_on_the_results": {"notes": ["By their coarse meshes of k-points, the list's energies can be several meV off.", "The runs in the list of orders may have had another structure, spin state or filling of the orbitals than the ground state, so their energies needn't measure the coupling of its spins.", "The polarisation is averaged over about 0.1 eV, and is negative since it favours the minority spin.", "Spins are opposed in half of the Fe–Fe pairs at 5.68 Å and in all at 8.03 Å. The pairs that O bridges at over 140° are Fe–O–Pd at 4.01 Å (180°), half opposed.", "This is the lowest state found from 16 collinear starts and from another calculation's result. The list's distances and energies, per Fe, are from rougher runs with fewer k-points, on the structure relaxed from parallel spins. The order that ends lowest has half of Fe–Pd at 4.02 Å and half of Fe–Fe at 5.68 Å opposed. With the two compared states relaxed and with the full k-points, this state lies 47 meV per Fe below parallel spins. The two may differ in their structure, moments or orbitals as well as their order, so that needn't be a coupling of the spins, and the lead may be smaller. The list leaves out further states.", "The Pd ions lie on a symmetry axis and, by a rough count from the net moment, may have their d level partly filled. Uniform strains that split it led to no clearly lower state, but no run started from a Jahn–Teller distortion that alternates from ion to ion. So r²SCAN+U could have missed a gap that needs such a distortion, or an order of the orbitals or charges.", "In its magnetic order, a distortion shifts atoms by up to 0.02 Å, which is averaged out in the structure that is given.", "The electrons with a U may settle in several states, and this is the lowest that a search found in this cell.", "It is a half-metal, with its gap in the majority spin. The polarisation's average reaches an edge of that gap, so the polarisation isn't a half-metal's 100% in the other spin, and the crystal may only be near one.", "The crystal comes out as a metal with its U, which suits insulators: a U favours moments, and an order of charges or orbitals that would open a gap can be missed.", "The search for the ground state also went on from the structure and moments of another calculation of this crystal, which had ended lower than its usual starts, and whose times aren't counted here.", "An antiferromagnet with a longer period may be lower."]}}